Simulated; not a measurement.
{"formula": "La3Ir3O11", "space_group": "Pn-3", "property": "dilute substitutional solute", "of": {"solute": "Bi"}, "method": {"name": "r²SCAN supercell, relaxed in a fixed cell and corrected for its strain", "program": "dft", "known_error": "In pure non-magnetic metals, plain r²SCAN missed 22 measured heats of solution by 0.13 eV on average and up to 0.5, 32 changes of volume by 0.6 Å³ and up to 3.8, with transition metals' the worst, and 18 bindings with a vacancy by 0.07 eV and up to 0.2, and all three heats at saturation were 0.3 to 0.7 eV too high; no compound was checked; no magnet was checked in this functional."}, "notes": ["An element's sites are numbered in the order in which the structure lists them.", "The values leave out spin–orbit coupling.", "The remaining notes are on the crystal's structure and ground state.", "Without a U, r²SCAN can turn an insulating oxide or halide with moments into a metal.", "The magnetic orders were compared without spin–orbit coupling, which is strong on Ir, and can change which is lowest.", "r²SCAN can give a metal moments that are too large, or that the real one lacks, and can choose the wrong order."], "caution": "The crystal's structure or ground state is in some doubt; see the notes after the results.", "values": {"replaces": "La", "site": ["La", "8e", 0.3863, 0.3863, 0.3863], "heat_of_solution_from_its_element_eV": -1.93, "chemical_potential_of_the_replaced_atom_for_that_heat_from_its_element_eV": -7.81, "heat_of_solution_at_saturation_eV": -0.25, "change_of_volume_Å3_per_solute_atom": -0.9}, "structure": {"origin_choice": 2, "cell": {"a": 9.501}, "sites": [["La", "4b", 0, 0, 0], ["La", "8e", 0.3863, 0.3863, 0.3863], ["Ir", "12g", 0.0926, 0.75, 0.25], ["O", "8e", 0.1444, 0.1444, 0.1444], ["O", "12f", 0.614, 0.25, 0.25], ["O", "24h", 0.042, 0.0852, 0.747]], "relaxed_in": "r²SCAN", "starting_structure": "a measured one from the Crystallography Open Database"}, "ground_state": {"method": "r²SCAN", "program": "dft", "energy_above_hull_meV_per_atom": 0, "magnetic_order": "ferrimagnetic", "kind_of_order_is_decided_in_this_method": false}, "notes_on_the_results": {"notes": ["One atom of Bi took the place of one of La or Ir or O in a ferrimagnetic supercell of 68 atoms that repeats every 9.5 Å, and the atoms were relaxed in the fixed cell. Each of 11 unlike sites was calculated.", "Its heat of solution on La2 is −1.93 eV, counted from rhombohedral Bi (space group R-3m), so dissolving it gives off heat. That is for the growth of the host that favours the solute most, with a chemical potential, counted from the element at 0 K, of −7.81 eV for La, in equilibrium with O₂ gas at 1000 K and 1 bar and solid IrO₂ from the Materials Project. The heat would be −1.93 eV on La2, −1.35 eV on La1, −0.90 eV on Ir, −0.86 eV on Ir, 4.38 eV on O2, 4.39 eV on O2, 5.11 eV on O3, 5.11 eV on O3, 5.85 eV on O1 and 5.85 eV on O1, in the growth that favours each. So those differences needn't be site preferences. The Bi prefers the site of La2 to that of Ir by 1.09 eV where the host is grown poorest in La, the site of La2 to that of Ir by 0.97 eV where it is poorest in Ir, and the site of La2 to that of Ir by 1.15 eV where it is poorest in O. At saturation the heat on La2 is −0.25 eV, with chemical potentials, counted from the elements at 0 K, of −1.68 eV for Bi and −7.81 eV for La, in equilibrium with O₂ gas at 1000 K and 1 bar, solid IrO₂ from the Materials Project and solid La₃Bi₅O₁₂ (structure by analogy). That heat depends on how stable solid La₃Bi₅O₁₂ really is, for which only a predicted structure was used. With little or no cost even then, it may dissolve far beyond the dilute limit, or form a compound that isn't listed.", "With the Bi on La2, relaxing moves the nearest atoms: 6 O by between 0.03 Å inwards and 0.07 Å outwards. The Bi ends 0.21 Å off the site, and as nearest neighbours has 9 O at 2.15 to 2.89 Å. By the cell's stress and the host's bulk modulus, each atom of Bi would shrink the crystal by 0.9 Å³, or 7% of a mean atom's volume. The Bi has next to no moment. It changes the crystal's net moment by −0.42 μB.", "On La2 the Bi would change the volume by −0.9 Å³, and has 9 O at 2.15 to 2.88 Å. On La1 it would change the volume by −2.3 Å³, and has 8 O at 2.33 to 2.50 Å. On Ir it would change the volume by +8.7 Å³, and has 6 O at 2.13 Å. On Ir it would change the volume by +8.5 Å³, and has 6 O at 2.13 Å.", "With the Bi on O2, a check fails. It changes the moments of atoms over 5.1 Å away by up to 0.5 μB, so the supercell has left the crystal's magnetic state. With the Bi on O2, a check fails. It changes the moments of atoms over 5.1 Å away by up to 0.6 μB, so the supercell has left the crystal's magnetic state. With the Bi on O3 or O3, a check fails. Of the 29 atoms over 5.0 Å away, it moves 1 by more than the 0.5 Å that is allowed. The largest such move is O's 0.57 Å, so the supercell may be too small for it, or the crystal unstable. It changes the moments of atoms over 5.0 Å away by up to 0.4 μB, so the supercell has left the crystal's magnetic state. That bears only on a much dearer site's figure.", "No site between the atoms was calculated. Each cell was relaxed again after the Bi had been pushed 0.3 Å off its place, so that no symmetry could hold it. That lowered the cell's energy by 0.03 eV for the lone Bi on Ir, 0.77 eV for the lone Bi on O2 and 0.77 eV for the lone Bi on O2, and the results above are for those forms. That relaxation also gained 0.03 eV for the lone Bi on Ir, but a later run or check failed there, so the results above leave that out. A lower form may still have been missed. Zero-point motion and the entropy of vibrations are left out.", "The remaining notes are on the crystal's structure and ground state.", "The magnetic order is undecided, since the lowest states are too close to rank with confidence.", "Spin–orbit coupling takes the ground state's largest spin moment from 0.44 to 0.14 μB."]}, "run_times": {"this_property": ["Choice of a supercell: 1 s on 16 vCPUs (AMD EPYC).", "r²SCAN single point (68 atoms, 250 k-points, spin-polarised): 3.2 min on 16 vCPUs (AMD EPYC).", "r²SCAN single point, 11 runs (68 atoms, 250 k-points, spin-polarised): 2.4 to 14 min each on 16 vCPUs, summing to 77 min.", "r²SCAN single point, 6 runs (68 atoms, 250 k-points, spin-polarised): 6.8 to 15 min each on 32 vCPUs (AMD EPYC), summing to 66 min.", "r²SCAN relaxation in a fixed cell, 37 runs (68 atoms, 3×3×3 k-mesh, spin-polarised): from 67 s (5 steps) to 12 min (22 steps) on 16 vCPUs (AMD EPYC), summing to 2.3 h.", "Together these used 93 vCPU-hours.", "Its runs, timed or not, include those on the perfect crystal, but not any shared ones behind its elements' energies and its competing phases."]}}